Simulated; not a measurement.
{"subject": "Segregation of F to the coincidence interface of Ir(111) with Si-terminated 3C-SiC(111)", "series": ["Guests at the coincidence interface of Ir(111) with Si-terminated 3C-SiC(111), in which the guest changes", "F at the interfaces of Ir (fcc), in which the other material or the faces that meet changes"], "method": "Plane-wave PAW r²SCAN, at a cutoff of 570 eV, with no spin–orbit coupling, zero-point energy or entropy. The periodic cell has 144 sites and one guest for every 0.77 nm² of the interface, 9.4 Å from its images. Its size is fixed, and its second interface, whose atoms are held, is 13.2 Å away across the Ir. The learned potential PET-MAD proposed forms at the interface from 49 starts. r²SCAN relaxed 6 of those forms, mostly the likeliest to be lowest. The perfect crystal, in a cell of 108 sites, was searched likewise. The starts had the guest both on sites and in holes, and an atom that it replaces goes to the perfect crystal. A guest beside a vacancy wasn't tried, and a large one may lie lower there. Nor was it tried on the sites of the SiC or inside that, where it may lie lower. Relaxations ran to 0.015 eV/Å, looser than the program's default, on 6 k-points with a Gaussian smearing of 0.25 eV. Each energy is a single point on 31 k-points, at a smearing of 0.15 eV, with a search for lower electronic states, extrapolated to no smearing. In those the program solves a few k-points and interpolates to the rest, which isn't its default, and the search's trials take a coarser mesh. The other cells' meshes are about as dense. The other methods are such single points on r²SCAN's lowest structures, scaled to their own volume of Ir: PBEsol (510 eV, lengths × 0.9959) and RPBE (510 eV, lengths × 1.011). Neighbours are an element's atoms up to 1.25 times as far as its nearest. A segregation energy is a form's energy less that of the guest's lowest form in the perfect crystal, so a negative one means that the interface binds it. Whether the guest would dissolve or precipitate isn't tested.", "known_errors": "In our tests on 6 cases at interfaces, twice the area moved the lowest segregation energy by 0.04 eV on average (8% of the mean size, and at most 0.11 eV), and the change in the work of separation by 0.07 eV on average (8% of the mean size, and at most 0.18 eV). Harder searches on other potentials found a form over 0.05 eV lower, in the bulk or at the interface, in none of 20 random cases, and on the faces in 4 of 20. None of those tests had a compound wire or SiO2. ", "lab_check": "Too few measurements could be compared to pass or fail our segregation energies at interfaces. Against the only one, a loosely measured enthalpy at Al's interface with Al₂O₃, r²SCAN bound the guest too weakly, by 57% of the measured size.", "clean_interface": {"method": "r²SCAN", "surface_cells_of_wire_and_partner": [4, 3], "angle_between_their_shortest_lattice_vectors_deg": 30.0, "wire_strain_percent": 0, "partner_principal_strains_percent": [1.9, 1.9], "wire_thickness_A": 13.2, "partner_thickness_A": 10.3, "wire_atoms_in_a_full_layer": 12, "wire_atoms_added_at_the_interface": 0, "wires_outer_layers": [{"atoms": 12, "spacing_from_the_partners_first_layer_A": 2.29}], "pairs_across_the_interface": {"Ir-C": {"shortest_A": 2.82}, "Ir-Si": {"shortest_A": 2.41, "within_3.02_A": {"pairs_per_nm2": 23.4, "mean_A": 2.69}}}, "work_of_separation_J_m2": 4.42, "work_of_parting_one_layer_within_the_wire_J_m2": 4.22, "found_by": "learned potentials' searches over translations and the number of the wire's atoms, with the lowest forms relaxed in r²SCAN. The orientation and termination were chosen, and the interface was kept sharp."}, "in_the_perfect_crystal": [{"form": "in place of Ir", "r²SCAN": {"site_without_the_guest": {"neighbours": "12 Ir at a mean 2.72 Å", "Voronoi_volume_A3": 14.2}, "guest_off_that_site_A": 0.55, "guest_to_neighbours_A": {"Ir": [2.35, 2.35, 2.35, 2.79, 2.79, 2.79, 2.79, 2.79, 2.79]}, "guest_Voronoi_volume_A3": 14.2, "largest_move_of_the_host_A": 0.06, "guest_Bader_charge_e": -0.66}}], "at_the_interface": [{"form": "in place of Ir, 0.2 Å from the plane", "such_places_per_nm2": 11.72, "r²SCAN": {"site_without_the_guest": {"neighbours": "1 Si at a mean 2.41 Å and 9 Ir at a mean 2.72 Å", "Voronoi_volume_A3": 14.8}, "guest_off_that_site_A": 0.98, "guest_to_neighbours_A": {"Si": [1.63]}, "guest_Voronoi_volume_A3": 15.3, "largest_move_of_the_host_A": 0.19, "guest_Bader_charge_e": -0.9, "segregation_energy_eV": -2.62}}, {"form": "off its site, 0.1 Å from the plane, with one Ir site (the roomiest) left empty 1.6 Å away", "such_places_per_nm2": 3.91, "r²SCAN": {"site_without_the_guest": {"neighbours": "9 Ir at a mean 2.71 Å, 1 C at a mean 2.82 Å and 3 Si at a mean 2.97 Å", "Voronoi_volume_A3": 14.8}, "guest_off_that_site_A": 1.58, "guest_to_neighbours_A": {"Si": [1.68], "Ir": [2.12, 2.46]}, "guest_Voronoi_volume_A3": 14.9, "largest_move_of_the_host_A": 0.39, "guest_Bader_charge_e": -0.86, "segregation_energy_eV": -1.74}}, {"form": "interstitial, 1.0 Å from the plane, towards the SiC", "such_places_per_nm2": 11.72, "r²SCAN": {"nearest_site_of_the_clean_cell_A": 1.03, "guest_to_neighbours_A": {"C": [1.56], "Si": [1.67]}, "guest_Voronoi_volume_A3": 11.8, "largest_move_of_the_host_A": 0.59, "guest_Bader_charge_e": -0.82, "segregation_energy_eV": -1.33}}, {"form": "interstitial, on the plane", "such_places_per_nm2": 11.72, "r²SCAN": {"nearest_site_of_the_clean_cell_A": 1.11, "guest_to_neighbours_A": {"Si": [1.61], "Ir": [2.07, 2.24, 2.54]}, "guest_Voronoi_volume_A3": 11.9, "largest_move_of_the_host_A": 0.58, "guest_Bader_charge_e": -0.88, "segregation_energy_eV": -1.2}}, {"form": "interstitial, 0.4 Å from the plane, towards the SiC", "such_places_per_nm2": 11.72, "r²SCAN": {"nearest_site_of_the_clean_cell_A": 1.23, "guest_to_neighbours_A": {"Si": [1.64], "Ir": [1.9]}, "guest_Voronoi_volume_A3": 11.4, "largest_move_of_the_host_A": 0.51, "guest_Bader_charge_e": -0.86, "segregation_energy_eV": -1.16}}, {"form": "in place of Ir, 3.2 Å from the plane (the tightest site)", "such_places_per_nm2": 11.72, "r²SCAN": {"site_without_the_guest": {"neighbours": "12 Ir at a mean 2.71 Å", "Voronoi_volume_A3": 14.2}, "guest_off_that_site_A": 0.69, "guest_to_neighbours_A": {"Ir": [2.21, 2.26, 2.35, 2.76]}, "guest_Voronoi_volume_A3": 14.1, "largest_move_of_the_host_A": 0.12, "guest_Bader_charge_e": -0.66, "segregation_energy_eV": -0.37}}], "lowest_form": {"segregation_energy_eV": {"r²SCAN": -2.62, "PBEsol": -2.39, "RPBE": -2.48}, "agreement": "The methods agree on the sign. In r²SCAN, PBEsol and RPBE the interface binds the guest. They span 0.23 eV, or 9% of the largest."}, "cohesion": {"method": "The cell is parted between its two materials by 13 Å of vacuum, with a dipole correction, and relaxed. The change in the work of separation is the guest's energy on the faces less that in its lowest form at the interface (Rice and Wang's measure), so a positive one strengthens it and a negative one embrittles it. This is ideal brittle parting, with no plasticity, and it matters only as far as the guest gathers there. r²SCAN relaxed 3 of the potential's forms on the faces. The two materials stay joined at the cell's second interface.", "lab_check": "This sort missed its lab check, of the sign of a guest's effect on adhesion. With the guest in the lowest form that counted on either face, r²SCAN (in some cases r²SCAN+rVV10) had the right sign in 12 of 13 cases where it lowers a measured adhesion, and in 6 of 11 where it raises one (3 of 11 before we found values on oxides' faces unsound, and stopped counting them). With the guest kept on the wire's face those were 9 of 13 and 9 of 11. Most of the measurements are loose, and a bare face can be far more reactive than a real one.", "doubts": ["Some of these results are doubtful; see the notes after them."], "with_the_guest_on_the_face_of_the_wire": {"form": "added, 2.0 Å beyond the outermost plane of the face of Ir", "r²SCAN": {"guest_to_neighbours_A": {"Ir": [1.94]}, "largest_move_of_the_host_A": 0.07, "guest_Bader_charge_e": -0.59, "change_in_work_function_eV": 0.46, "segregation_energy_eV": -4.35}, "change_in_work_of_separation_eV_per_guest": {"r²SCAN": -1.73, "PBEsol": -2.11, "RPBE": -1.87}, "at_this_coverage": {"r²SCAN": {"J_m2": -0.36, "percent_of_the_clean_work": -8.2}}, "agreement": "The methods agree on the sign. In r²SCAN, PBEsol and RPBE it lowers the work of this parting, which isn't the easiest. They span 0.38 eV, or 18% of the largest."}, "with_the_guest_on_the_face_of_the_other_material": {"form": "added, 1.6 Å beyond the outermost plane of the face of SiC", "r²SCAN": {"guest_to_neighbours_A": {"Si": [1.6]}, "largest_move_of_the_host_A": 0.02, "guest_Bader_charge_e": -0.89, "change_in_work_function_eV": 0.19, "segregation_energy_eV": -7.47}, "change_in_work_of_separation_eV_per_guest": {"r²SCAN": -4.85, "PBEsol": -5.17, "RPBE": -4.85}, "at_this_coverage": {"r²SCAN": {"J_m2": -1.01, "percent_of_the_clean_work": -22.9}}, "agreement": "The methods agree on the sign. In r²SCAN, PBEsol and RPBE it lowers the work of separation of the interface. They span 0.32 eV, or 6% of the largest."}, "notes_on_the_results": {"doubts": ["In r²SCAN, PBEsol and RPBE, on the faces, the cell without the guest is magnetic, and the guest can change its moments.", "The clean Ir parts more easily within itself, so this isn't where the joint would break, and its own atoms may also gain by staying on the other face."]}}, "structure": {"about": "The lowest form at the interface, relaxed in r²SCAN, in Å, from the guest outwards. The interface is normal to z.", "cell": [[8.156, 4.709, 0.0], [-8.156, 4.709, 0.0], [0.0, 0.0, 23.485]], "atoms": "F 0.00 0.00 0.00; Si 0.16 -0.35 1.58; Ir 1.11 -2.07 -0.99; C 1.10 1.17 2.11; C -1.63 -0.40 2.09; Ir 2.52 0.41 -0.94; Ir -1.69 -2.04 -0.94; C 1.09 -1.97 1.93; Si 0.27 2.74 1.36; Ir 1.05 2.74 -0.93; Si -2.58 1.10 1.36; Ir -2.97 0.41 -0.93; Ir -1.62 2.71 -0.93; Ir -0.26 -1.21 -3.10; Si 2.87 1.10 1.37; Si -2.45 -1.98 1.36; Ir 1.08 1.13 -3.09; Ir -1.59 1.13 -3.08; C -1.62 2.73 1.90; Si 2.98 -1.97 1.38; Si 0.14 -3.61 1.38; Ir 2.43 -1.20 -3.11; Si 1.11 1.17 3.97; Si -1.64 -0.41 3.96; Ir 3.76 -1.99 -0.90; C 3.81 -0.41 2.09; Ir -0.25 -4.31 -0.90; C -1.63 -3.55 2.10; Ir -2.97 -1.20 -3.10; Si 1.10 -1.99 3.91; Ir -0.27 3.48 -3.11; C -0.72 1.16 4.54; Ir -4.35 -1.98 -0.93; Ir 1.10 -3.57 -3.15; C -4.34 1.16 2.09; C 2.00 -0.42 4.55; C -0.71 -1.98 4.55; Si -1.62 2.73 3.88; Ir -1.61 -3.57 -3.15; Ir 3.83 1.16 -3.13; C -4.34 -1.98 1.91; Ir 5.20 0.32 -0.90; Ir 1.10 -0.42 -5.33; Si -5.29 -0.34 1.38; Ir -4.34 1.15 -3.14; Si 3.82 -0.41 3.95; Si -1.62 -3.55 3.95; Ir -1.62 -0.42 -5.31; Ir -0.26 1.92 -5.34; C 2.01 2.74 4.55; C -3.44 -0.42 4.55; Ir -5.67 0.32 -0.90; Si 5.59 -0.34 1.38; Si -4.34 1.16 3.95; Ir -0.27 -2.78 -5.35; C 2.00 -3.55 4.55; Si -4.34 -1.98 3.89; Ir 5.18 -1.22 -3.12; Ir 2.45 1.93 -5.34; C -0.72 4.29 4.54; C -3.43 2.73 4.54; Ir -2.98 1.93 -5.33; Ir 2.45 -2.79 -5.35; Ir 3.82 -0.42 -5.31; Si -0.72 1.16 6.44; Ir -5.68 -1.23 -3.13; C 4.71 1.16 4.55; Ir -2.98 -2.79 -5.34; Si 2.00 -0.42 6.44; Si -0.71 -1.98 6.44; Ir -4.32 -0.42 -5.35; C 0.20 -0.41 7.05; Si 2.01 2.73 6.44; Si -3.44 -0.42 6.44; C -7.06 -0.41 2.08; C 0.19 2.71 7.05; Ir -0.26 0.36 -7.56; C -2.54 1.16 7.05; Si 2.00 -3.55 6.44; C 2.90 1.16 7.05; C -2.53 -1.99 7.05; Si -0.72 4.29 6.43; Si -3.43 2.73 6.43; Ir 1.10 -1.99 -7.54; C 2.91 -1.99 7.05; C 0.18 -3.55 7.05; Ir 2.45 0.36 -7.57; Ir -1.62 -2.00 -7.57; Si 4.72 1.16 6.44; Si -7.06 -0.41 3.94; Ir 1.10 2.71 -7.57; Ir -2.98 0.36 -7.56; Ir -1.62 2.71 -7.54; Ir 6.54 -0.43 -5.35; Ir 3.82 -2.00 -7.56; Ir -0.27 -4.35 -7.56; C -5.24 -0.41 7.05; Ir -7.06 -0.44 -5.31; Ir -4.35 -2.00 -7.53; Si 0.18 -0.42 8.95; C 5.64 -0.42 7.05; Ir 5.18 0.36 -7.57; Si 0.20 2.73 8.95; Si -2.52 1.14 8.95; Ir -5.70 0.36 -7.57; Si 2.92 1.14 8.95; Si -2.52 -1.98 8.95; C -1.62 -0.42 9.47; Si 2.92 -1.98 8.95; Si 0.20 -3.57 8.95; C 1.10 1.15 9.55; Ir -0.25 -1.21 -9.76; C 1.10 -1.99 9.58; Ir 1.09 1.15 -9.83; Ir -1.63 1.16 -9.76; C -1.62 2.72 9.58; Ir 2.45 -1.22 -9.76; C 3.81 -0.42 9.47; Ir -2.99 -1.22 -9.76; C -1.62 -3.56 9.55; Ir -0.27 3.49 -9.76; Si -5.26 -0.42 8.95; Ir 1.09 -3.55 -9.76; Ir 3.81 1.16 -9.76; C -4.34 1.15 9.55; Si 5.61 -0.42 8.95; Ir -1.63 -3.56 -9.82; C -4.34 -1.99 9.58; Ir -4.34 1.14 -9.82; Ir 5.19 -1.21 -9.76; Ir -5.69 -1.21 -9.76; Ir 1.08 -0.41 11.51; Ir -1.62 -0.42 11.55; Ir -0.24 1.94 11.51; C -7.06 -0.42 9.47; Ir -0.27 -2.79 11.51; Ir 2.45 1.92 11.51; Ir -2.99 1.92 11.51; Ir 2.47 -2.77 11.51; Ir 3.81 -0.42 11.55; Ir -2.96 -2.77 11.51; Ir -4.35 -0.41 11.51; Ir 6.52 -0.41 11.51; Ir -7.06 -0.42 11.55"}, "run_times": ["relaxations with the learned potential PET-MAD, which propose the guest's sites, 3 runs (108 to 144 atoms): 100 to 349 s each on 16 vCPUs (AMD EPYC, Intel Xeon).", "r²SCAN relaxation, 16 runs (108 to 145 atoms): 135 to 944 s each on 8 vCPUs (AMD EPYC, Intel Xeon).", "r²SCAN single point, with a search for lower electronic states, in the DFT code (108 atoms): 302 s on 16 vCPUs (AMD EPYC).", "r²SCAN single point, with a search for lower electronic states, in the DFT code (108 atoms): 50 s on one H100.", "PBEsol stresses of the perfect crystal, for its lattice, in the DFT code (1 atoms): 5 s on 16 vCPUs (AMD EPYC).", "PBEsol single point, with a search for lower electronic states, in the DFT code, 7 runs (108 to 145 atoms): 22 to 86 s each on one H200.", "RPBE stresses of the perfect crystal, for its lattice, in the DFT code (1 atoms): 5 s on 16 vCPUs (AMD EPYC).", "RPBE single point, with a search for lower electronic states, in the DFT code, 6 runs (108 to 145 atoms): 23 to 70 s each on one H200.", "RPBE single point, with a search for lower electronic states, in the DFT code (108 atoms): 30 s on one H100.", "r²SCAN single point, with a search for lower electronic states, in the DFT code, 10 runs (144 to 145 atoms): 43 to 105 s each on one H200.", "r²SCAN relaxation, 3 runs (144 to 145 atoms): 794 to 1,120 s each on 16 vCPUs (AMD EPYC).", "r²SCAN relaxation, 2 runs (144 to 145 atoms): 29 to 37 s each on one H200.", "r²SCAN single point, with a search for lower electronic states, in the DFT code (145 atoms): 1,089 s on 32 vCPUs (AMD EPYC).", "PBEsol single point, with a search for lower electronic states, in the DFT code (145 atoms): 2,949 s on 32 vCPUs (Intel Xeon).", "RPBE single point, with a search for lower electronic states, in the DFT code (145 atoms): 1,557 s on 32 vCPUs (Intel Xeon)."]}